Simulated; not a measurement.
{"formula": "Sr5AuZn4", "space_group": "P4/mmm", "property": "orbital make-up of the electronic states", "method": {"name": "r²SCAN, with Löwdin's projections of the states", "program": "our DFT code", "known_error": "In our tests on 61 crystals, our DFT code and VASP agreed within 0.05 eV on a centre and 1 point on a share nine times in ten, but another choice of orbitals often changes a share by 10 to 60% of itself, and typically moves a centre by 0.1 eV, or by 0.3 for an early metal's d and 0.7 for a metal's p."}, "notes": ["Our DFT code projects the states on free atoms' orbitals, made orthogonal by Löwdin's method, and our own script averages over energy, so counts and shares are approximate.", "A shell's centre is the mean energy of the middle 80% of its filled states, over all its element's atoms, and its marks are the means around their 10% and 90% points. Its count includes its share of the bonds, so a formally empty shell has one too.", "In our tests against measurement (in arXiv:1505.05245 and arXiv:2007.11150), r²SCAN put the d states of Zn and Cd 1.6 to 3.2 eV too high.", "Energies are from the Fermi level, and states are counted down to −12 eV, or −17 for Zn 3d. A shell may have gaps between its marks, so its centre is a mean and needn't be a level. Weight in a distant band can pull a mark far out, and the centre too.", "Densities of states are of both spins, and are converged to about 5%, except beside narrow peaks and in dips. Those at the Fermi level are averaged over about 0.1 eV, so beside a steep edge they take in its tail.", "The rest of the states lies in shells that aren't named, such as most elements' outer s, or in no orbital, as between the atoms. Most metals' empty p shells aren't projected on, so their neighbours' counts and shares take in part of that weight.", "The empty d shell of Sr is projected on for the shares, and not for the counts.", "The d shell of Sr is wide enough to take in part of the neighbours' states, so its weight at the Fermi level can be too high.", "These states are calculated without spin–orbit coupling, which would split Au 5d."], "values": {"filled_shells": {"Au 5d": {"electrons_per_atom": 9.9, "centre_eV": -4.48, "lower_mark_eV": -4.8, "upper_mark_eV": -4.0}, "Zn 3d": {"electrons_per_atom": 10.0, "centre_eV": -7.2, "lower_mark_eV": -7.3, "upper_mark_eV": -7.1}}, "states_at_the_fermi_level_per_eV_per_atom": 0.68, "mean_states_per_eV_per_atom_in_ranges_from_the_fermi_level": {"−1.5 to 0 eV": 0.55, "−0.3 to 0 eV": 0.75, "0 to 0.3 eV": 0.66, "0 to 1.5 eV": 0.57}, "shares_at_the_fermi_level_percent": {"Sr 4d": 60, "Au 5d": 1, "the rest": 39}, "states_at_the_fermi_level_per_eV_per_atom_of_its_element": {"Sr 4d": 0.82, "Au 5d": 0.048, "Zn 3d": 0.005}}, "structure": {"cell": {"a": 3.865, "c": 19.359}, "sites": [["Sr", "1a", 0, 0, 0], ["Sr", "2g", 0, 0, 0.201], ["Sr", "2g", 0, 0, 0.4033], ["Au", "1d", 0.5, 0.5, 0.5], ["Zn", "2h", 0.5, 0.5, 0.101], ["Zn", "2h", 0.5, 0.5, 0.3]], "relaxed_in": "r²SCAN", "starting_structure": "a calculated one from the Alexandria database"}, "ground_state": {"method": "r²SCAN", "program": "our DFT code", "energy_above_hull_meV_per_atom": 51, "magnetic_order": "none"}, "notes_on_the_results": {"notes": ["Within 1.5 eV of the Fermi level the density of states, per eV and atom and averaged over about 0.1 eV, is highest (0.82) at −0.30 eV. Within 1.5 eV of the Fermi level it is lowest (0.18) at the lower end of that range."]}, "run_times": {"this_property": ["Our DFT code, r²SCAN single point with density of states, 2 runs (10 atoms, 243 k-points, 1,156-point k-mesh for the density of states): 19 to 21 s each on 16 vCPUs (AMD EPYC).", "Of these, the runs added for the analysis of the shells (methods run: r²SCAN) used 5.6 vCPU-minutes.", "Of these, the runs added for the analysis of the Fermi level (methods run: r²SCAN) used 5.1 vCPU-minutes.", "A calculation may also rest on runs that weren't added for it."]}}